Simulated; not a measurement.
{"molecule": "Zr(vinyl)4", "what": "How tetravinylzirconium ionises, takes up an electron and breaks into ions, in the gas", "formula": "C8H12Zr", "ligands": {"vinyl": "vinyl"}, "about": "Each species is calculated as one molecule in vacuum, in its lowest form found. Molecules are chosen to fill series, and some have never been made.", "series": ["The ions of M(vinyl)4, in the gas", "The ions of ZrX4, in the gas", "The ions of ZrH₄₋ₙ(vinyl)ₙ, in the gas", "The ions of Zr(vinyl)₄₋ₙClₙ, in the gas", "The ions of Zr(vinyl)₄₋ₙ(NMe2)ₙ, in the gas", "The ions of Zr(vinyl)₄₋ₙ(OMe)ₙ, in the gas", "Ions by the loss of vinyl from M(vinyl)4, in the gas", "Ions by the loss of X from ZrX4, in the gas"], "method": {"program": "PySCF 2.15.1, with density fitting. Our own code converges most of its orbitals, by direct minimisation, moves the atoms, and does some of its sums in a faster order.", "structures": "Relaxed in ωB97X-D3(BJ) and def2-TZVP (def2-SVP on C and H past 12 atoms), with core potentials beyond Kr, and with diffuse s and p functions for an anion. Differences of its forces gave the harmonic vibrations. Hirshfeld's charges and spins rest on spherical, spin-restricted Hartree–Fock atoms in their ground configurations, with fractional fillings.", "search": "A neutral's shapes, conformers and spins were searched with the learned potential OrbMol-v2, and then with DFT. Each ion was relaxed in its likely spins, first in def2-SVP, from the neutral's structure, from forms that the potential proposed and, with up to 8 atoms, from stretched and bent ones. It's the lowest form that any start reached, even if its bonds changed. Other isomers weren't searched for, and may lie lower. For Zr(vinyl)4⁻, a low form with other bonds that the search had passed over was then tried in ωB97M-V. Whatever its spin, such a further form is given only if, with the shared terms, it's over 0.05 eV below the first in ωB97M-V, and below it in another functional too.", "energies": "Differences of single points on those structures, with all electrons and scalar relativity (X2C), in x2c-TZVPPall with diffuse s, p and d functions (on H, x2c-TZVPall with a diffuse s). Each electronic state is the lowest found in ωB97X-D3(BJ), and the other methods start from it. Open shells are unrestricted, and so is a singlet where that was found to lower it. The main method is ωB97M-V, whose VV10 term is added after convergence, and B2GP-PLYP is a double hybrid. Each species has the spin that is lowest in ωB97M-V, unless all three other functionals put another lower. PBE0, and r²SCAN more so, tend to spread a hole or an extra electron too widely, which makes such ions too stable. An anion counts only if it holds its electron, in ωB97M-V and at its own structure, since the energy of one that doesn't depends on the basis.", "CCSD(T)": "On BHandHLYP's determinant of the same state, in x2c-QZVPPall with diffuse s to f functions (on H, x2c-TZVPPall with diffuse s and p). The empty orbitals are cut to the natural ones with fillings over about 10⁻⁴, and MP2 adds the rest. The valence is correlated, with the outer core of groups 1 to 12 and the filled d shell of groups 13 and 14. It isn't extrapolated to a complete basis.", "shared_terms": "Every method's value includes the same spin–orbit shift, from two-component X2C with Boettger's screening, in a split-valence basis, with 30% exact and 70% non-collinear Slater exchange, whose spin part is scaled where a transition metal's spin would otherwise change. In tests that scaling itself lowered a state by up to 0.14 eV (2% of an ionisation energy), and which states had it isn't recorded. The shift can also miss much of a degenerate level's lowering, which matters most in small radicals of heavy metals. Adiabatic values and thresholds are for 0 K, with the same unscaled zero-point energies. Vertical ones have none. An affinity is positive where the anion lies below the neutral.", "neutrals_whose_search_was_refined_in_PBE0-D3(BJ)_in_dft": ["Zr(vinyl)4", "Zr(vinyl)3", "C2H3"]}, "checks_against_measurements": ["On 24 measured vertical ionisation energies of transition metals' compounds (d⁰ and d¹⁰ halides and oxides, metallocenes and two carbonyls), ωB97M-V is off by a mean of 0.22 eV (2.3%), which passes the limit of 5% that was set beforehand, as do its trends. It had no case like this one, so this counts as unchecked.", "On 23 measured adiabatic ionisation energies of transition metals' compounds (small oxides, carbonyls, Cp compounds and three monofluorides), ωB97M-V is off by a mean of 0.22 eV (2.9%), which passes the limit of 5% that was set beforehand, as do its trends. It had no case like this one, so this counts as unchecked.", "On 36 measured adiabatic electron affinities of transition metals' compounds (mostly oxides and carbonyls, with only two halides), ωB97M-V is off by a mean of 0.20 eV (9.8%), which passes the limit of 12% that was set beforehand, as do its trends. It had no case like this one, so this counts as unchecked.", "On 14 measured vertical detachment energies (two thirds of them of metal halides' closed-shell anions), ωB97M-V is off by a mean of 0.13 eV (2.7%), but that is too few to judge. It gave no value for 1 more. Its mean signed error is -2.0%, and its largest is 0.22 eV. Its differences between related molecules are 17% off, and 5 of the 5 that are clearly not zero have the right sign. The other methods' mean errors are PBE0-D3(BJ) 11.1% on 14, r²SCAN-D4 15.0% on 14, B2GP-PLYP-D3(BJ) 5.4% on 14, CCSD(T) 1.2% on 14.", "On 16 measured thresholds of dissociative ionisation (of halomethanes, three hydrides and three carbonyls), ωB97M-V is off by a mean of 0.25 eV (2.1%), which passes the limit of 3% that was set beforehand, as do its trends. It had no case like this one, so this counts as unchecked.", "Vertical affinities and the other thresholds have no check of their own."], "check_of_the_search": "120 of these molecules, of up to 25 atoms, were drawn at random and calculated again from other starts, with twice the search. Of 63 main-group ones, 59 kept their ionisation energies and adiabatic affinity within 0.05 eV (about 0.5% of an ionisation energy), and in 1 a value changed by over 0.2 eV or only one search found the ion. Of 57 with a transition metal, 54 kept their ionisation energies and adiabatic affinity within 0.05 eV (about 0.5% of an ionisation energy), and in none a value changed by over 0.2 eV or only one search found the ion.", "check_in_a_second_code": "Psi4 1.11 repeated ωB97M-V's single points for 56 small molecules drawn at random, from its own first guess and with no search for the electronic state. Of 99 adiabatic ionisation energies and affinities, 88 agree within 0.02 eV (about 0.2% of an ionisation energy, or 1% of an affinity), and 9 differ by over 0.1 eV. In 8 of those Psi4's total energies are the higher, as they would be if it stopped in a higher state. The median difference is 0.3 meV. ", "doubts": ["Some of these results are doubtful; see the notes after them."], "ionisation": {"vertical_ionisation_energy": {"eV": {"ωB97M-V": 8.99, "PBE0-D3(BJ)": 8.59, "r²SCAN-D4": 8.25, "B2GP-PLYP-D3(BJ)": 8.78, "CCSD(T)": 9.01}, "agreement": "They agree on its sign, and span 0.76 eV (8% of ωB97M-V's).", "of_which_eV": {"spin–orbit": 0.0}}, "adiabatic_ionisation_energy": {"the_ion_is": "rearranged", "eV": {"ωB97M-V": 5.22, "PBE0-D3(BJ)": 4.93, "r²SCAN-D4": 5.01, "B2GP-PLYP-D3(BJ)": 5.21, "CCSD(T)": 5.34}, "agreement": "They agree on its sign, and span 0.41 eV (8% of ωB97M-V's).", "of_which_eV": {"zero-point": 0.16, "spin–orbit": 0.0}}, "the_ion's_relaxation_from_the_neutral's_structure_in_ωB97M-V_eV": -3.93, "the_orbital_that_is_emptied_in_ωB97M-V": {"percent_on": {"C 2p": 63, "H 1s": 18, "Zr 5s": 10, "C 2s": 6}, "rms_radius_Å": 2.5, "without_that_electron_it_is_a": "doublet"}, "notes": ["Zr(vinyl)4⁺ has 2 new Zr–H contacts at a bonding distance (2.17, 2.18 Å) and 1 new C–C contact at a bonding distance (1.43 Å).", "A spectrum is unlikely to show the adiabatic value, since that form is so unlike the neutral, and a barrier may lie between them."]}, "attachment": {"adiabatic_electron_affinity": {"eV": {"ωB97M-V": 0.52, "PBE0-D3(BJ)": 0.75, "r²SCAN-D4": 0.75, "B2GP-PLYP-D3(BJ)": 0.5, "CCSD(T)": 0.56}, "agreement": "They agree on its sign, and span 0.25 eV (48% of ωB97M-V's).", "of_which_eV": {"zero-point": 0.11, "spin–orbit": 0.0}}, "anion's_vertical_detachment_energy": {"eV": {"ωB97M-V": 0.95, "PBE0-D3(BJ)": 1.06, "r²SCAN-D4": 1.11, "B2GP-PLYP-D3(BJ)": 0.85, "CCSD(T)": 0.9}, "agreement": "They agree on its sign, and span 0.26 eV (27% of ωB97M-V's).", "of_which_eV": {"spin–orbit": 0.0}}, "the_extra_electron's_orbital_in_the_relaxed_anion_in_ωB97M-V": {"percent_on": {"Zr 4d": 65, "C 2p": 32}, "rms_radius_Å": 2.3, "without_that_electron_it_is_a": "singlet"}, "notes": ["At the neutral's structure, Zr(vinyl)4⁻ isn't bound in these calculations, so no vertical affinity is given."]}, "breaking": {"a_threshold_is": "The least energy that an electron has to bring, for two parts at rest in their lowest forms. An ion can appear later than that, since no barrier or rate of breaking is calculated, and attachment happens only at the molecule's resonances, which aren't calculated either. A negative threshold means that the step gives out energy. To break a bond into neutrals or an ion pair, an electron usually has to excite the molecule first, which can take several eV more than the energy given. Only the breaks that are listed were calculated, and another, such as one within a ligand or the loss of H2 or HX, may need less.", "breaks": [{"parts": [{"species": "Zr(vinyl)3", "name": "trivinylzirconium", "spins": {"Zr(vinyl)3": "doublet", "Zr(vinyl)3⁺": "triplet", "Zr(vinyl)3⁻": "singlet"}, "in_ωB97M-V_eV": {"adiabatic ionisation energy, to Zr(vinyl)3⁺ (rearranged)": 5.68, "adiabatic electron affinity, to Zr(vinyl)3⁻ (rearranged)": 0.34}, "notes": ["Zr(vinyl)3 has 3 further Zr–C contacts at a bonding distance (2.49, 2.52, 2.55 Å) and 3 further Zr–H contacts at a bonding distance (2.19, 2.24, 2.29 Å).", "Zr(vinyl)3⁺ has 1 new C–C contact at a bonding distance (1.45 Å).", "In the search's def2-SVP, the lowest form with the neutral's bonds is a singlet 0.1 eV higher, which may not be a minimum.", "Zr(vinyl)3⁻ has 2 stretched or broken Zr–H bonds (2.92, 2.99 Å).", "In the search's def2-SVP, the lowest form with the neutral's bonds is a singlet 0.2 eV higher, which may not be a minimum."]}, {"species": "C2H3", "name": "vinyl radical", "spins": {"C2H3": "doublet", "C2H3⁺": "singlet", "C2H3⁻": "singlet"}, "in_ωB97M-V_eV": {"adiabatic ionisation energy": 8.45, "adiabatic electron affinity": 0.7}}], "thresholds": [{"bond dissociation energy at 0 K": "Zr(vinyl)4 → Zr(vinyl)3 + C2H3", "eV": {"ωB97M-V": 3.24, "PBE0-D3(BJ)": 3.1, "r²SCAN-D4": 3.01, "B2GP-PLYP-D3(BJ)": 3.33, "CCSD(T)": 3.27}, "agreement": "They agree on its sign, and span 0.32 eV (10% of ωB97M-V's).", "of_which_eV": {"zero-point": -0.1, "spin–orbit": 0.0}}, {"dissociative ionisation": "e⁻ + Zr(vinyl)4 → Zr(vinyl)3⁺ (rearranged) + C2H3 + 2 e⁻", "eV": {"ωB97M-V": 8.91, "PBE0-D3(BJ)": 8.52, "r²SCAN-D4": 8.56, "B2GP-PLYP-D3(BJ)": 9.05, "CCSD(T)": 9.14}, "agreement": "They agree on its sign, and span 0.62 eV (7% of ωB97M-V's).", "of_which_eV": {"zero-point": 0.02, "spin–orbit": 0.0}, "dissociation_energy_of_Zr(vinyl)4⁺_into_these_in_ωB97M-V_eV": 3.7}, {"dissociative ionisation": "e⁻ + Zr(vinyl)4 → Zr(vinyl)3 + C2H3⁺ + 2 e⁻", "eV": {"ωB97M-V": 11.69, "PBE0-D3(BJ)": 11.8, "r²SCAN-D4": 11.76, "B2GP-PLYP-D3(BJ)": 11.9, "CCSD(T)": 11.89}, "agreement": "They agree on its sign, and span 0.21 eV (2% of ωB97M-V's).", "of_which_eV": {"zero-point": -0.15, "spin–orbit": 0.0}, "dissociation_energy_of_Zr(vinyl)4⁺_into_these_in_ωB97M-V_eV": 6.47}, {"dissociative attachment": "e⁻ + Zr(vinyl)4 → Zr(vinyl)3⁻ (rearranged) + C2H3", "eV": {"ωB97M-V": 2.9, "PBE0-D3(BJ)": 2.71, "r²SCAN-D4": 2.62, "B2GP-PLYP-D3(BJ)": 2.82, "CCSD(T)": 2.71}, "agreement": "They agree on its sign, and span 0.28 eV (10% of ωB97M-V's).", "of_which_eV": {"zero-point": -0.25, "spin–orbit": 0.0}, "dissociation_energy_of_Zr(vinyl)4⁻_into_these_in_ωB97M-V_eV": 3.43}, {"dissociative attachment": "e⁻ + Zr(vinyl)4 → Zr(vinyl)3 + C2H3⁻", "eV": {"ωB97M-V": 2.54, "PBE0-D3(BJ)": 2.57, "r²SCAN-D4": 2.54, "B2GP-PLYP-D3(BJ)": 2.73, "CCSD(T)": 2.6}, "agreement": "They agree on its sign, and span 0.19 eV (7% of ωB97M-V's).", "of_which_eV": {"zero-point": -0.12, "spin–orbit": 0.0}, "dissociation_energy_of_Zr(vinyl)4⁻_into_these_in_ωB97M-V_eV": 3.06}, {"ion pair": "e⁻ + Zr(vinyl)4 → Zr(vinyl)3⁺ (rearranged) + C2H3⁻ + e⁻", "eV": {"ωB97M-V": 8.21, "PBE0-D3(BJ)": 8.0, "r²SCAN-D4": 8.09, "B2GP-PLYP-D3(BJ)": 8.45, "CCSD(T)": 8.47}, "agreement": "They agree on its sign, and span 0.47 eV (6% of ωB97M-V's).", "of_which_eV": {"zero-point": 0.0, "spin–orbit": 0.0}}]}], "notes": ["In ωB97M-V the lowest dissociative ionisation here is e⁻ + Zr(vinyl)4 → Zr(vinyl)3⁺ (rearranged) + C2H3 + 2 e⁻, at 8.91 eV. It's the lowest in the other methods too.", "Of the thresholds given, the lowest whose ion keeps its own bonds is e⁻ + Zr(vinyl)4 → Zr(vinyl)3 + C2H3⁺ + 2 e⁻, at 11.69 eV.", "In ωB97M-V the lowest dissociative attachment here is e⁻ + Zr(vinyl)4 → Zr(vinyl)3 + C2H3⁻, at 2.54 eV. It's the lowest in the other methods too."]}, "structures": [{"species": "Zr(vinyl)4", "spin": "singlet", "in_ωB97X-D3(BJ)": {"parts": [{"part": "Zr", "count": 1, "Hirshfeld_charge_e": 0.58}, {"part": "vinyl", "count": 4, "distances_Å": {"Zr–C": 2.193}, "Hirshfeld_charge_e": -0.14}], "angles_degrees": {"C–Zr–C": [107, 111]}, "zero_point_energy_eV": 4.463, "atoms_Å": "Zr 0.000 0.000 0.000; C -0.237 2.493 1.099; C 0.510 1.469 1.546; H -0.923 2.374 0.234; H -0.257 3.507 1.523; H 1.166 1.634 2.409; C -0.148 -0.180 -2.725; C 0.380 0.820 -1.998; H -0.526 -1.106 -2.246; H -0.255 -0.191 -3.819; H 0.742 1.715 -2.519; C 2.446 -1.214 0.186; C 1.236 -1.799 0.210; H 2.558 -0.126 0.001; H 3.409 -1.725 0.332; H 1.178 -2.879 0.392; C -2.047 -1.108 1.433; C -2.123 -0.490 0.243; H -1.095 -1.151 2.003; H -2.877 -1.608 1.953; H -3.089 -0.467 -0.278"}}, {"species": "Zr(vinyl)4⁺", "spin": "doublet", "⟨S²⟩_in_ωB97M-V": 0.76, "starts_relaxed": {"by the learned potential": 38, "by DFT": 4}, "in_ωB97X-D3(BJ)": {"parts": [{"part": "Zr", "count": 1, "Hirshfeld_charge_e": 0.62, "Hirshfeld_spin": 0.33}, {"part": "vinyl", "count": 1, "distances_Å": {"Zr–C": 2.473}, "Hirshfeld_charge_e": 0.14, "Hirshfeld_spin": 0.29}, {"part": "vinyl", "count": 1, "distances_Å": {"Zr–C": 2.488}, "Hirshfeld_charge_e": 0.15, "Hirshfeld_spin": 0.33}, {"part": "vinyl", "count": 2, "distances_Å": {"Zr–C": 2.141}, "Hirshfeld_charge_e": 0.04, "Hirshfeld_spin": 0.02}], "angles_degrees": {"C–Zr–C": [34, 113, 114, 117, 122, 133]}, "zero_point_energy_eV": 4.62, "atoms_Å": "Zr 0.000 0.000 0.000; C -0.396 2.274 0.574; C 0.764 2.343 -0.203; H -1.385 2.162 0.098; H -0.410 2.706 1.578; H 1.680 2.707 0.276; C -0.083 1.108 -2.217; C 0.921 1.758 -1.501; H -1.147 1.284 -2.012; H 0.140 0.635 -3.176; H 1.943 1.725 -1.894; C 2.019 -1.407 -0.214; C 1.411 -1.287 0.969; H 1.635 -0.880 -1.138; H 2.907 -1.992 -0.480; H 1.763 -1.807 1.863; C -2.101 -0.882 0.902; C -1.853 -0.978 -0.410; H -1.354 -0.447 1.631; H -2.994 -1.189 1.460; H -2.581 -1.410 -1.102"}}, {"species": "Zr(vinyl)4⁻", "spin": "doublet", "⟨S²⟩_in_ωB97M-V": 0.76, "starts_relaxed": {"by the learned potential": 38, "by DFT": 3}, "in_ωB97X-D3(BJ)": {"parts": [{"part": "Zr", "count": 1, "Hirshfeld_charge_e": 0.58, "Hirshfeld_spin": 0.58}, {"part": "vinyl", "count": 4, "distances_Å": {"Zr–C": 2.254}, "Hirshfeld_charge_e": -0.4, "Hirshfeld_spin": 0.1}], "angles_degrees": {"C–Zr–C": [109, 110]}, "zero_point_energy_eV": 4.354, "atoms_Å": "Zr 0.000 0.000 0.000; C -0.564 2.560 1.960; C 0.339 1.851 1.242; H -1.614 2.243 2.045; H -0.320 3.489 2.502; H 1.356 2.293 1.243; C 0.612 -0.026 -3.233; C 0.006 0.569 -2.180; H 1.266 -0.902 -3.106; H 0.497 0.313 -4.277; H -0.627 1.436 -2.463; C 2.691 -1.771 -0.413; C 1.646 -1.490 0.400; H 2.794 -1.305 -1.405; H 3.501 -2.473 -0.150; H 1.674 -2.029 1.368; C -2.773 -0.653 1.600; C -1.995 -0.911 0.522; H -2.502 0.116 2.339; H -3.716 -1.183 1.815; H -2.390 -1.715 -0.131"}}], "notes_on_the_results": {"doubts": ["The methods disagree on the spin of Zr(vinyl)3⁻: the triplet is lower in r²SCAN-D4, by up to 0.02 eV. The relaxed Zr(vinyl)3⁻ is taken as the singlet in every method."]}, "run_times": ["ωB97X-D3(BJ) relaxations of a neutral species, with its vibrations, and its single points in four functionals and with spin–orbit coupling, and its ions at that structure, its Hartree–Fock orbitals and its dipole in small fields, in PySCF, 2 runs (16 to 21 atoms): 910 to 1,368 s each on 8 vCPUs (AMD EPYC, Intel Xeon).", "CCSD(T) in a quadruple-zeta basis, in PySCF, 3 runs (21 atoms): 1,610 to 15,219 s each on 32 vCPUs (AMD EPYC, Intel Xeon).", "CCSD(T) in a quadruple-zeta basis, in PySCF, with no result as it passed its time limit: 21,604 s on 32 vCPUs (Intel Xeon).", "CCSD(T) in a quadruple-zeta basis, in PySCF, 2 runs (21 atoms): 10,659 to 19,591 s each on 60 vCPUs (AMD EPYC, Intel Xeon).", "search over the ions' shapes, conformers and spins, with the learned potential OrbMol-v2, 3 runs (5 to 21 atoms): 47 to 231 s each on 4 vCPUs (AMD EPYC).", "ωB97X-D3(BJ) relaxations of a cation, with its vibrations, and its single points in four functionals and with spin–orbit coupling, in PySCF, 2 runs (16 to 21 atoms): 1,932 to 2,221 s each on 8 vCPUs (AMD EPYC, Intel Xeon).", "ωB97X-D3(BJ) relaxations of an anion, with its vibrations, and its single points in four functionals and with spin–orbit coupling, in PySCF, 3 runs (16 to 21 atoms): 969 to 2,477 s each on 8 vCPUs (AMD EPYC, Intel Xeon).", "CCSD(T) in a quadruple-zeta basis, in PySCF, with no result as it ran out of memory: 5,849 s on 32 vCPUs (Intel Xeon).", "CCSD(T) in a quadruple-zeta basis, in PySCF, 6 runs (16 atoms): 593 to 4,916 s each on 16 vCPUs (AMD EPYC, Intel Xeon).", "ωB97X-D3(BJ) relaxations of a neutral species, with its vibrations, and its single points in four functionals and with spin–orbit coupling, and its ions at that structure, its Hartree–Fock orbitals and its dipole in small fields, in PySCF (5 atoms): 86 s on 4 vCPUs (AMD EPYC).", "CCSD(T) in a quadruple-zeta basis, in PySCF, 3 runs (5 atoms): 15 to 20 s each on 4 vCPUs (AMD EPYC).", "ωB97X-D3(BJ) relaxations of a cation, with its vibrations, and its single points in four functionals and with spin–orbit coupling, in PySCF (5 atoms): 48 s on 4 vCPUs (AMD EPYC).", "ωB97X-D3(BJ) relaxations of an anion, with its vibrations, and its single points in four functionals and with spin–orbit coupling, in PySCF (5 atoms): 56 s on 4 vCPUs (AMD EPYC)."]}